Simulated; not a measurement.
{"formula": "C7H4AgBrO3", "space_group": "P2_1/c", "property": "electric field gradients and quadrupole couplings", "method": {"name": "r²SCAN+rVV10", "program": "dft", "known_error": "In our tests on 74 crystals, 83 quadrupole couplings of various elements lay typically 10% from the measured ones, and within 25% four times in five, though small ones can be far off."}, "notes": ["The gradients are for atoms at rest. Vzz is the tensor's principal value of largest size. A coupling is the size of eQVzz/h, for the isotope's tabulated quadrupole moment Q (Stone, IAEA, INDC(NDS)-0833, 2021). A site's number counts its element's sites in the structure's order.", "Our tests had no ²H. Where water or a CH₃, NH₃ or NH₄ group turns, a measured coupling is an average, and can be far smaller.", "The remaining notes are on the crystal's structure and ground state.", "r²SCAN+rVV10 puts Cu's and Ag's filled d levels too high, so such a compound's gap is typically 0.6 to 1.1 eV too narrow, and can close."], "caution": "Some of these results are doubtful; see the notes after them.", "values": {"sites": {"Ag": {"Vzz_1e21_V_per_m2": -13.2, "asymmetry": 0.34}, "H1": {"Vzz_1e21_V_per_m2": 2.45, "asymmetry": 0.22, "isotope": "2H", "quadrupole_coupling_size_MHz": 0.169, "highest_NQR_line_MHz": 0.136}, "H2": {"Vzz_1e21_V_per_m2": 2.87, "asymmetry": 0.07, "isotope": "2H", "quadrupole_coupling_size_MHz": 0.198, "highest_NQR_line_MHz": 0.152}, "H3": {"Vzz_1e21_V_per_m2": 2.93, "asymmetry": 0.04, "isotope": "2H", "quadrupole_coupling_size_MHz": 0.202, "highest_NQR_line_MHz": 0.154}, "H4": {"Vzz_1e21_V_per_m2": 2.88, "asymmetry": 0.07, "isotope": "2H", "quadrupole_coupling_size_MHz": 0.199, "highest_NQR_line_MHz": 0.152}, "C1": {"Vzz_1e21_V_per_m2": 3.41, "asymmetry": 0.43}, "C2": {"Vzz_1e21_V_per_m2": -3.48, "asymmetry": 0.18}, "C3": {"Vzz_1e21_V_per_m2": 1.21, "asymmetry": 0.74}, "C4": {"Vzz_1e21_V_per_m2": 2.07, "asymmetry": 0.14}, "C5": {"Vzz_1e21_V_per_m2": 2.88, "asymmetry": 0.1}, "C6": {"Vzz_1e21_V_per_m2": 2.95, "asymmetry": 0.18}, "C7": {"Vzz_1e21_V_per_m2": 3.31, "asymmetry": 0.85}, "O1": {"Vzz_1e21_V_per_m2": 10.5, "asymmetry": 0.69, "isotope": "17O", "quadrupole_coupling_size_MHz": 6.5, "highest_NQR_line_MHz": 1.81}, "O2": {"Vzz_1e21_V_per_m2": 13.5, "asymmetry": 0.71, "isotope": "17O", "quadrupole_coupling_size_MHz": 8.36, "highest_NQR_line_MHz": 2.32}, "O3": {"Vzz_1e21_V_per_m2": -11.1, "asymmetry": 0.8, "isotope": "17O", "quadrupole_coupling_size_MHz": 6.85, "highest_NQR_line_MHz": 1.87}, "Br": {"Vzz_1e21_V_per_m2": 72.1, "asymmetry": 0.14, "Vzz_axis": "towards a neighbouring C", "isotope": "79Br", "quadrupole_coupling_size_MHz": 538, "highest_NQR_line_MHz": 270}}}, "structure": {"cell": {"a": 6.919, "b": 8.201, "c": 14.263, "beta": 116.02}, "sites": [["Ag", "4e", 0.0605, 0.029, 0.105], ["H", "4e", 0.0867, 0.1668, 0.3144], ["H", "4e", 0.2375, 0.7411, 0.7944], ["H", "4e", 0.3305, 0.5238, 0.1353], ["H", "4e", 0.3908, 0.5831, 0.4499], ["C", "4e", 0.1572, 0.196, 0.4843], ["C", "4e", 0.193, 0.536, 0.8762], ["C", "4e", 0.2205, 0.0264, 0.4733], ["C", "4e", 0.2535, 0.696, 0.8689], ["C", "4e", 0.3099, 0.5733, 0.0613], ["C", "4e", 0.3404, 0.7057, 0.4568], ["C", "4e", 0.3698, 0.7308, 0.0527], ["O", "4e", 0.0799, 0.217, 0.901], ["O", "4e", 0.1112, 0.0571, 0.2898], ["O", "4e", 0.1822, 0.2423, 0.5723], ["Br", "4e", 0.498, 0.6396, 0.6756]], "relaxed_in": "r²SCAN+rVV10", "starting_structure": "a measured one from the Crystallography Open Database"}, "ground_state": {"method": "r²SCAN+rVV10", "program": "dft", "energy_above_hull_meV_per_atom": 262, "magnetic_order": "none"}, "notes_on_the_results": {"notes": ["Among the atoms of Br, Vzz lies along 2 different directions.", "By Löwdin's projections, Br's p orbital along the axis of Vzz holds 1.21 electrons, and the two across it 1.93 each on average. These counts move charge from anions to cations, so they compare only between sites with like neighbours, and to about 0.03 electron. In our tests such counts followed large changes of a gradient, but not always those of about 10%.", "Where the asymmetry is near 1, Vzz's sign and axis say little.", "The remaining notes are on the crystal's structure and ground state.", "Its volume ends 6% smaller than in the measured structure from which it began. The calculation leaves out thermal and zero-point expansion."]}, "run_times": {"this_property": ["r²SCAN+rVV10 single point with electric field gradients (64 atoms, 75 k-points): 32 s on 16 vCPUs (AMD EPYC).", "r²SCAN+rVV10 single point (64 atoms, 75 k-points): 47 s on 16 vCPUs (AMD EPYC).", "Together these used 21 vCPU-minutes."]}}